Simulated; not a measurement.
{"formula": "CaNbGe", "space_group": "P4/nmm", "property": "Bader charges", "method": {"name": "r²SCAN, with Bader's analysis of the density", "program": "our DFT code", "known_error": "In our tests on over 100 crystals, our DFT code's and VASP's mean charges of an element differed by 0.01 e in the median, and by about 0.3 e at most, in perchlorates, where our DFT code's match a calculation with all the electrons."}, "notes": ["A Bader charge is not an oxidation state: in a salt it's usually smaller, and in an alloy it also counts how the atoms share the space.", "Our own script averages the atoms' charges, and gives any maximum of the density on a bond between two like atoms of a non-metal or metalloid to those atoms.", "Electrons between the atoms, as in an electride, count as an atom's unless the density has a maximum there."], "values": {"mean_charges_e": {"Ca": 1.34, "Nb": 0.44, "Ge": -1.78}, "mean_basin_volumes_Å3": {"Ca": 14.9, "Nb": 18.8, "Ge": 32.6}}, "structure": {"origin_choice": 2, "cell": {"a": 4.068, "c": 8.001}, "sites": [["Ca", "2c", 0.25, 0.25, 0.3442], ["Nb", "2a", 0.75, 0.25, 0], ["Ge", "2c", 0.25, 0.25, 0.7655]], "relaxed_in": "r²SCAN", "starting_structure": "a calculated one from the Alexandria database"}, "ground_state": {"method": "r²SCAN", "program": "our DFT code", "energy_above_hull_meV_per_atom": 70, "magnetic_order": "none"}, "run_times": {"this_property": ["Our DFT code, r²SCAN single point with Bader charges (6 atoms, 648 k-points, spin-polarised): 36 s on 4 vCPUs (AMD EPYC)."]}}